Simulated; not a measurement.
{"formula": "Ba2Pt4InSn3", "space_group": "P-4m2", "property": "orbital make-up of the electronic states", "method": {"name": "r²SCAN, with Löwdin's projections of the states", "program": "our DFT code", "known_error": "In our tests on 61 crystals, our DFT code and VASP agreed within 0.05 eV on a centre and 1 point on a share nine times in ten, but another choice of orbitals often changes a share by 10 to 60% of itself, and typically moves a centre by 0.1 eV, or by 0.3 for an early metal's d and 0.7 for a metal's p."}, "notes": ["Our DFT code projects the states on free atoms' orbitals, made orthogonal by Löwdin's method, and our own script averages over energy, so counts and shares are approximate.", "A shell's centre is the mean energy of the middle 80% of its filled states, over all its element's atoms, and its marks are the means around their 10% and 90% points. Its count includes its share of the bonds, so a formally empty shell has one too.", "Energies are from the Fermi level, and states are counted down to −12 eV, or −17 for Ba 5p, In 5s, In 5p, Sn 5s and Sn 5p. A shell may have gaps between its marks, so its centre is a mean and needn't be a level. Weight in a distant band can pull a mark far out, and the centre too.", "Densities of states are of both spins, and are converged to about 5%, except beside narrow peaks and in dips. Those at the Fermi level are averaged over about 0.1 eV, so beside a steep edge they take in its tail.", "The rest of the states lies in shells that aren't named, such as most elements' outer s, or in no orbital, as between the atoms. Most metals' empty p shells aren't projected on, so their neighbours' counts and shares take in part of that weight.", "The empty d shell of Ba is projected on for the shares, and not for the counts.", "The d shell of Ba is wide enough to take in part of the neighbours' states, so its weight at the Fermi level can be too high.", "These states are calculated without spin–orbit coupling, which would split Ba 5p, In 5p, Pt 5d and Sn 5p."], "values": {"filled_shells": {"Ba 5p": {"electrons_per_atom": 6.0, "centre_eV": -13.43, "lower_mark_eV": -13.6, "upper_mark_eV": -12.6}, "Pt 5d": {"electrons_per_atom": 9.2, "centre_eV": -3.17, "lower_mark_eV": -4.5, "upper_mark_eV": -1.8}, "In 5s": {"electrons_per_atom": 1.3, "centre_eV": -5.54, "lower_mark_eV": -8.2, "upper_mark_eV": -1.3}, "In 5p": {"electrons_per_atom": 2.1, "centre_eV": -3.21, "lower_mark_eV": -8.6, "upper_mark_eV": -0.3}, "Sn 5s": {"electrons_per_atom": 1.5, "centre_eV": -7.58, "lower_mark_eV": -9.1, "upper_mark_eV": -1.9}, "Sn 5p": {"electrons_per_atom": 2.9, "centre_eV": -3.15, "lower_mark_eV": -6.0, "upper_mark_eV": -0.4}}, "states_at_the_fermi_level_per_eV_per_atom": 0.58, "mean_states_per_eV_per_atom_in_ranges_from_the_fermi_level": {"−1.5 to 0 eV": 0.5, "−0.3 to 0 eV": 0.57, "0 to 0.3 eV": 0.5, "0 to 1.5 eV": 0.44}, "shares_at_the_fermi_level_percent": {"Sn 5p": 33, "Pt 5d": 21, "Ba 5d": 21, "In 5p": 12, "Sn 5s": 3, "In 5s": 1, "the rest": 10}, "states_at_the_fermi_level_per_eV_per_atom_of_its_element": {"Ba 5d": 0.6, "Pt 5d": 0.31, "In 5s": 0.048, "In 5p": 0.66, "Sn 5s": 0.06, "Sn 5p": 0.63}}, "structure": {"cell": {"a": 4.767, "c": 10.688}, "sites": [["Ba", "2g", 0, 0.5, 0.2451], ["Pt", "1a", 0, 0, 0], ["Pt", "1b", 0.5, 0.5, 0], ["Pt", "2g", 0, 0.5, 0.6277], ["In", "1c", 0.5, 0.5, 0.5], ["Sn", "1d", 0, 0, 0.5], ["Sn", "2g", 0, 0.5, 0.8802]], "relaxed_in": "r²SCAN", "starting_structure": "a calculated one from the Alexandria database"}, "ground_state": {"method": "r²SCAN", "program": "our DFT code", "energy_above_hull_meV_per_atom": 8, "magnetic_order": "none"}, "notes_on_the_results": {"notes": ["Within 1.5 eV of the Fermi level the density of states, per eV and atom and averaged over about 0.1 eV, is highest (0.60) at −0.05 eV. Within 1.5 eV of the Fermi level it is lowest (0.32) at the lower end of that range."]}, "run_times": {"this_property": ["Our DFT code, r²SCAN single point with density of states, 2 runs (10 atoms, 256 k-points, 1,176-point k-mesh for the density of states): 33 to 34 s each on 16 vCPUs (AMD EPYC).", "Of these, the runs added for the analysis of the shells (methods run: r²SCAN) used 8.8 vCPU-minutes.", "Of these, the runs added for the analysis of the Fermi level (methods run: r²SCAN) used 9.1 vCPU-minutes.", "A calculation may also rest on runs that weren't added for it."]}}